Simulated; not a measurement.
{"formula": "AgInGa", "space_group": "F-43m", "property": "plasma frequency and Fermi velocity", "method": {"name": "r²SCAN", "program": "The DFT code and BoltzTraP2 26.3.1", "known_error": "In our tests on 28 metals, its plasma frequencies missed the measured ones by 13% in the median and were mostly too high, most of all in the magnets Fe and FeSn, at 1.7 and 2.6 times the measured."}, "notes": ["BoltzTraP2 interpolated the bands from 120 irreducible k-points. The sums over the Fermi surface are at 300 K, without spin–orbit coupling. The plasma frequency is Drude's, unscreened. All electrons are taken to have one mean free path λ, which isn't calculated. Correlations that make electrons heavier are left out."], "values": {"plasma_frequency_eV": 8.38, "rms_fermi_velocity_1e5_m_per_s": 13.4, "resistivity_times_mean_free_path_1e-16_ohm_m2": 9.61}, "structure": {"cell": {"a": 6.402}, "sites": [["Ag", "4a", 0, 0, 0], ["In", "4c", 0.25, 0.25, 0.25], ["Ga", "4d", 0.75, 0.75, 0.75]], "relaxed_in": "r²SCAN", "starting_structure": "a calculated one from the Open Quantum Materials Database"}, "ground_state": {"method": "r²SCAN", "program": "dft", "energy_above_hull_meV_per_atom": 68, "magnetic_order": "none"}, "notes_on_the_results": {"notes": ["On their own k-mesh, these sums have 0.33 states per eV and atom at the Fermi level."]}, "run_times": {"this_property": ["r²SCAN single point with band energies, 3 runs (3 atoms, 9×9×9 k-mesh): from 7 s (bands at 120 k-points) to 16 s (bands at 320 k-points) on 4 vCPUs (AMD EPYC), summing to 31 s.", "BoltzTraP2, band interpolation and Boltzmann transport, 2 runs (3 atoms, 4 bands): 8 s (47 irreducible k-points) and 8 s (120 irreducible k-points) on 4 vCPUs (Intel Xeon).", "Together these used 3.1 vCPU-minutes."]}}